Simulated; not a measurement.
{"formula": "YAuSn", "space_group": "F-43m", "property": "orbital make-up of the electronic states", "method": {"name": "r²SCAN, with Löwdin's projections of the states", "program": "our DFT code", "known_error": "In our tests on 61 crystals, our DFT code and VASP agreed within 0.05 eV on a centre and 1 point on a share nine times in ten, but another choice of orbitals often changes a share by 10 to 60% of itself, and typically moves a centre by 0.1 eV, or by 0.3 for an early metal's d and 0.7 for a metal's p."}, "notes": ["Our DFT code projects the states on free atoms' orbitals, made orthogonal by Löwdin's method, and our own script averages over energy, so counts and shares are approximate.", "A shell's centre is the mean energy of the middle 80% of its filled states, over all its element's atoms, and its marks are the means around their 10% and 90% points. Its count includes its share of the bonds, so a formally empty shell has one too.", "Energies are from the valence-band top, and states are counted down to −12 eV, or −17 for Y 4d, Sn 5s and Sn 5p. A shell may have gaps between its marks, so its centre is a mean and needn't be a level. Weight in a distant band can pull a mark far out, and the centre too.", "The shares of the highest filled and the lowest empty state are means over any states that are degenerate with them. Those within 0.3 eV can differ, since a flatter band nearby can outweigh that state.", "The rest of the states lies in shells that aren't named, such as most elements' outer s, or in no orbital, as between the atoms. Most metals' empty p shells aren't projected on, so their neighbours' counts and shares take in part of that weight.", "The d shell of Y is wide enough to take in part of the neighbours' states, so its weight in the filled states can be too high.", "These states are calculated without spin–orbit coupling, which would split Au 5d and Sn 5p, and could mix or swap the make-up of the band edges.", "The remaining notes are on the crystal's structure and ground state.", "In an intermetallic compound, boride, carbide or silicide of a transition metal, the gap in r²SCAN can be too wide as well as too narrow.", "With spin–orbit coupling a gap in r²SCAN is usually too narrow, so it needn't be nearer the real one than the gap without."], "structure": {"cell": {"a": 6.697}, "sites": [["Y", "4a", 0, 0, 0], ["Au", "4c", 0.25, 0.25, 0.25], ["Sn", "4b", 0.5, 0.5, 0.5]], "relaxed_in": "r²SCAN", "starting_structure": "a calculated one from the Alexandria database"}, "values": {"filled_shells": {"Y 4d": {"electrons_per_atom": 2.1, "centre_eV": -2.82, "lower_mark_eV": -6.9, "upper_mark_eV": -0.8}, "Au 5d": {"electrons_per_atom": 9.5, "centre_eV": -5.54, "lower_mark_eV": -6.0, "upper_mark_eV": -4.7}, "Sn 5s": {"electrons_per_atom": 1.4, "centre_eV": -7.72, "lower_mark_eV": -9.1, "upper_mark_eV": -3.7}, "Sn 5p": {"electrons_per_atom": 3.2, "centre_eV": -2.63, "lower_mark_eV": -5.9, "upper_mark_eV": -1.0}}, "shares_within_0.3_eV_of_the_valence_band_top_percent": {"Y 4d": 69, "Sn 5p": 21, "Au 5d": 1, "the rest": 8}, "shares_within_0.3_eV_of_the_conduction_band_bottom_percent": {"Y 4d": 55, "Sn 5p": 28, "Au 5d": 11, "the rest": 6}, "shares_of_the_highest_filled_state_percent": {"Y 4d": 80, "Sn 5p": 10, "the rest": 9}, "shares_of_the_lowest_empty_state_percent": {"Y 4d": 55, "Sn 5p": 29, "Au 5d": 12, "the rest": 4}}, "ground_state": {"method": "r²SCAN", "program": "our DFT code", "energy_above_hull_meV_per_atom": 0, "magnetic_order": "none"}, "notes_on_the_results": {"notes": ["The remaining notes are on the crystal's structure and ground state.", "Spin–orbit coupling takes the ground state's density of states at the Fermi level from 0.00 to 0.03 per eV per atom."]}, "run_times": {"this_property": ["Our DFT code, r²SCAN single point with density of states (3 atoms, 8×8×8 k-mesh, 14×14×14 k-mesh for the density of states): 13 s on 4 vCPUs (AMD EPYC)."]}}